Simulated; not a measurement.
{"formula": "MgInCrO4", "space_group": "P4_122", "property": "relaxed structure and formation energy", "method": {"name": "r²SCAN+U (U = 1 eV on Cr)", "program": "dft", "known_error": "On oxides and halides with a U in our tests, it missed measured formation enthalpies by 0.03 eV per atom and volumes by 1% on average. Its competing phases and elements may have used any of our builds. Put on one zero, their energies agreed within 0.13 meV per atom in nine of ten, but about one magnetic run in fifty ended in another state."}, "notes": ["A learned potential took the relaxation's first steps, and DFT finished it. No distortion of lower symmetry was looked for, except any that an order of spins or orbitals brings, so the crystal may be unstable against one.", "The hull is built from a list of measured and predicted phases of these elements, in the same method. Most of those were relaxed by a learned potential and then loosely by DFT, which in a few left the potential's cell as it was.", "The energies of the metals with a U, and of O₂, F₂ and Cl₂, each have a shift that is fitted to measured formation enthalpies.", "A label such as O1 counts that element's sites, in the structure's order.", "The formation energy is relative to hcp Mg, tetragonal In, Cr's fitted energy and O₂'s fitted energy.", "Our list of phases has no other structure of this formula, so none was compared.", "Its gap is called direct or indirect in the zone of the magnetic cell, which is twice as large as the crystal's primitive cell and folds its bands.", "In our tests on oxides, the gap in r²SCAN with a U missed measured ones by 0.5 eV on average, and was about as often too wide as too narrow.", "r²SCAN+U can choose the wrong magnetic order, or give one to a crystal that really has none."], "values": {"formation_energy_eV_per_atom": -2.396, "energy_above_hull_meV_per_atom": 42, "band_gap_eV": 2.95, "gap_is_direct": true, "least_direct_gap_eV": 2.95, "density_g_per_cm3": 5.25, "volume_Å3_per_atom": 11.54, "magnetic_order": "antiferromagnetic", "kind_of_order_is_decided_in_this_method": true, "net_moment_μB_per_formula_unit": 0.0, "dimensions_of_bonding": 3, "is_polar": false, "nearest_neighbours_Å": {"Mg–O": 1.99, "Cr–O": 2.0, "In–O": 2.16}, "neighbours": {"Mg": "4 O (2 at 1.99 and 2 at 2.01 Å) [MgO₄ tetrahedron]", "In": "6 O (2 at 2.16, 2 at 2.17 and 2 at 2.18 Å) [InO₆ octahedron, angles 82 to 99°]", "Cr": "6 O (2 at 2.00, 2 at 2.01 and 2 at 2.04 Å) [CrO₆ octahedron, angles 85 to 95°]", "O1": "1 Mg at 2.01 Å, 1 Cr at 2.04 Å and 2 In at 2.17 and 2.18 Å", "O2": "1 Mg at 1.99 Å, 2 Cr at 2.00 and 2.01 Å and 1 In at 2.16 Å"}, "shortest_distances_of_other_pairs_Å": {"Cr–Cr": 2.97, "In–Cr": 3.06, "In–In": 3.13, "Mg–Cr": 3.51, "Mg–In": 3.52, "Mg–Mg": 3.73}, "lowest_mixture_of_other_formulas": [{"formula": "MgCr2O4", "space_group": "Fd-3m", "share_of_atoms": 0.5, "formation_energy_eV_per_atom": -2.621, "structure_is_from": "the Materials Project"}, {"formula": "In2O3", "space_group": "Ia-3", "share_of_atoms": 0.357, "formation_energy_eV_per_atom": -1.94, "structure_is_from": "the Materials Project"}, {"formula": "MgO", "space_group": "Fm-3m", "share_of_atoms": 0.143, "formation_energy_eV_per_atom": -3.047, "structure_is_from": "the Materials Project"}], "energy_above_that_mixture_meV_per_atom": 42}, "structure": {"cell": {"a": 6.13, "c": 8.595}, "sites": [["Mg", "4c", 0.2509, 0.2509, 0.375], ["In", "4a", 0, 0.2631, 0], ["Cr", "4b", 0.5, 0.2641, 0], ["O", "8d", 0.0283, 0.2661, 0.7481], ["O", "8d", 0.267, 0.4918, 0.9836]], "relaxed_in": "r²SCAN+U (U = 1 eV on Cr)", "before_relaxation": {"source": "a calculated one from the Open Quantum Materials Database", "space_group": "P4_122", "cell": {"a": 6.132, "c": 8.616}, "sites": [["Mg", "4c", 0.2515, 0.2515, 0.375], ["In", "4a", 0, 0.2623, 0], ["Cr", "4b", 0.5, 0.2616, 0], ["O", "8d", 0.0248, 0.2656, 0.7471], ["O", "8d", 0.2672, 0.4931, 0.9841]]}}, "notes_on_the_results": {"notes": ["Through its 4 O, Mg shares corners with 6 In and 6 Cr. Through its 6 O, In shares edges with 2 In and 4 Cr, and corners with 6 Mg. Through its 6 O, Cr shares edges with 4 In and 2 Cr, and corners with 6 Mg.", "Occupations of the d shells' natural orbitals, out of 1 for each spin, with U = 1 eV on Cr: Cr, majority 0.99 × 2, 0.98, 0.31, 0.30 and minority 0.24 × 2, 0.08 × 3."]}, "run_times": {"relaxation_and_ground_state": ["The learned potential PET-OMat, first guess at the structure, which DFT may not use (28 atoms): 8 s on 4 vCPUs (AMD EPYC).", "r²SCAN+U single point, 5 runs (28 atoms): from 21 s (36 k-points, light settings) to 32 s (36 k-points, spin-polarised) on 4 vCPUs, summing to 2.2 min.", "r²SCAN+U single point, 9 runs (spin-polarised): from 12 s (28 atoms, 36 k-points, light settings) to 44 s (56 atoms, 54 k-points) on 16 vCPUs (AMD EPYC), summing to 2.9 min.", "r²SCAN+U relaxation, 3 runs (spin-polarised): from 19 s (28 atoms, 36 k-points, 6 steps) to 27 s (28 atoms, 36 k-points, 4 steps) on 16 vCPUs (AMD EPYC), summing to 72 s.", "r²SCAN+U single point with band energies, 2 runs (56 atoms, 54 k-points, spin-polarised): 40 s (bands at 5 k-points) and 1.8 min (bands at 52 k-points) on 16 vCPUs (AMD EPYC).", "Together these used 1.9 vCPU-hours."]}}